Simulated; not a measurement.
{"formula": "La3Rh2", "space_group": "P-3m1", "property": "electric field gradients and quadrupole couplings", "method": {"name": "r²SCAN", "program": "dft", "known_error": "In our tests on 74 crystals, 83 quadrupole couplings of various elements lay typically 10% from the measured ones, and within 25% four times in five, though small ones can be far off."}, "notes": ["The gradients are for atoms at rest. Vzz is the tensor's principal value of largest size. A coupling is the size of eQVzz/h, for the isotope's tabulated quadrupole moment Q (Stone, IAEA, INDC(NDS)-0833, 2021). A site's number counts its element's sites in the structure's order."], "caution": "Some of these results are doubtful; see the notes after them.", "values": {"sites": {"La1": {"Vzz_1e21_V_per_m2": 5.11, "asymmetry": 0.0, "Vzz_axis": "along c", "isotope": "139La", "quadrupole_coupling_size_MHz": 25.5, "highest_NQR_line_MHz": 5.45}, "La2": {"Vzz_1e21_V_per_m2": 5.95, "asymmetry": 0.0, "Vzz_axis": "along c", "isotope": "139La", "quadrupole_coupling_size_MHz": 29.6, "highest_NQR_line_MHz": 6.35}, "Rh": {"Vzz_1e21_V_per_m2": -3.19, "asymmetry": 0.0}}}, "structure": {"cell": {"a": 4.245, "c": 9.364}, "sites": [["La", "1a", 0, 0, 0], ["La", "2d", "1/3", "2/3", 0.3317], ["Rh", "2d", "1/3", "2/3", 0.8121]], "relaxed_in": "r²SCAN", "starting_structure": "a calculated one from the Alexandria database"}, "ground_state": {"method": "r²SCAN", "program": "dft", "energy_above_hull_meV_per_atom": 40, "magnetic_order": "none"}, "notes_on_the_results": {"notes": ["At Rh, a coarser mesh of k-points may change the gradient by up to a quarter, or by 0.04 × 10²¹ V/m² where it is small.", "The remaining notes are on the crystal's structure and ground state.", "Another structure of this formula, one from the Materials Project in space group R-3, lies 23 meV per atom below the crystal."]}, "run_times": {"this_property": ["r²SCAN single point with electric field gradients (5 atoms, 3,087 k-points): 17 s on 16 vCPUs (Intel Xeon).", "r²SCAN single point with electric field gradients (5 atoms, 1,575 k-points): 35 s on 4 vCPUs (Intel Xeon).", "Together these used 6.9 vCPU-minutes."]}}